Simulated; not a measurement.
{"formula": "BaAuGe3", "space_group": "I4mm", "property": "Bader charges", "method": {"name": "r²SCAN, with Bader's analysis of the density", "program": "our DFT code", "known_error": "In our tests on over 100 crystals, our DFT code's and VASP's mean charges of an element differed by 0.01 e in the median, and by about 0.3 e at most, in perchlorates, where our DFT code's match a calculation with all the electrons."}, "notes": ["Sites are numbered by element in the order of the structure's list, and are given only where an element's atoms differ by 0.05 e or more.", "A Bader charge is not an oxidation state: in a salt it's usually smaller, and in an alloy it also counts how the atoms share the space.", "Our own script averages the atoms' charges, and gives any maximum of the density on a bond between two like atoms of a non-metal or metalloid to those atoms.", "Electrons between the atoms, as in an electride, count as an atom's unless the density has a maximum there.", "The values leave out spin–orbit coupling."], "structure": {"cell": {"a": 4.694, "c": 10.323}, "sites": [["Ba", "2a", 0, 0, 0], ["Au", "2a", 0, 0, 0.3597], ["Ge", "2a", 0, 0, 0.6153], ["Ge", "4b", 0, 0.5, 0.2454]], "relaxed_in": "r²SCAN", "starting_structure": "a calculated one from the Open Quantum Materials Database"}, "values": {"mean_charges_e": {"Ba": 1.3, "Au": -0.87, "Ge": -0.14}, "charges_of_unlike_sites_e": {"Ge1": -0.26, "Ge2": -0.09}, "mean_basin_volumes_Å3": {"Ba": 25.4, "Au": 25.4, "Ge": 21.0}}, "ground_state": {"method": "r²SCAN", "program": "our DFT code", "energy_above_hull_meV_per_atom": 11, "magnetic_order": "none"}, "run_times": {"this_property": ["Our DFT code, r²SCAN single point with Bader charges (5 atoms, 864 k-points): 26 s on 4 vCPUs (AMD EPYC)."]}}